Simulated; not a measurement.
{"formula": "HgZnTe2", "space_group": "R3m", "property": "orbital make-up of the electronic states", "method": {"name": "r²SCAN+rVV10, with Löwdin's projections of the states", "program": "our DFT code", "known_error": "In our tests on 61 crystals, our DFT code and VASP agreed within 0.05 eV on a centre and 1 point on a share nine times in ten, but another choice of orbitals often changes a share by 10 to 60% of itself, and typically moves a centre by 0.1 eV, or by 0.3 for an early metal's d and 0.7 for a metal's p."}, "notes": ["Our DFT code projects the states on free atoms' orbitals, made orthogonal by Löwdin's method, and our own script averages over energy, so counts and shares are approximate.", "A shell's centre is the mean energy of the middle 80% of its filled states, over all its element's atoms, and its marks are the means around their 10% and 90% points. Its count includes its share of the bonds, so a formally empty shell has one too.", "In our tests against measurement (in arXiv:1505.05245 and arXiv:2007.11150), r²SCAN put the d states of Zn and Cd 1.6 to 3.2 eV too high.", "Energies are from the valence-band top, and states are counted down to −17 eV. A shell may have gaps between its marks, so its centre is a mean and needn't be a level. Weight in a distant band can pull a mark far out, and the centre too.", "The shares of the highest filled and the lowest empty state are means over any states that are degenerate with them. Those within 0.3 eV can differ, since a flatter band nearby can outweigh that state.", "These states are calculated without spin–orbit coupling, which would split Hg 5d and Te 5p, and could mix or swap the make-up of the band edges.", "The remaining notes are on the crystal's structure and ground state.", "The ground state's two gaps alone don't show whether spin–orbit coupling has inverted the bands.", "With spin–orbit coupling a gap in r²SCAN+rVV10 is usually too narrow, unless the bands are inverted, so it needn't be nearer the real one than the gap without."], "caution": "Some of these results are doubtful; see the notes after them.", "values": {"filled_shells": {"Hg 5d": {"electrons_per_atom": 10.0, "centre_eV": -7.1, "lower_mark_eV": -7.4, "upper_mark_eV": -6.2}, "Zn 3d": {"electrons_per_atom": 10.0, "centre_eV": -7.29, "lower_mark_eV": -7.4, "upper_mark_eV": -7.0}, "Te 5s": {"electrons_per_atom": 1.9, "centre_eV": -11.45, "lower_mark_eV": -12.0, "upper_mark_eV": -7.6}, "Te 5p": {"electrons_per_atom": 4.9, "centre_eV": -2.66, "lower_mark_eV": -5.9, "upper_mark_eV": -1.0}}, "shares_within_0.3_eV_of_the_valence_band_top_percent": {"Te 5p": 89, "Hg 5d": 7, "Zn 3d": 1, "the rest": 3}, "shares_within_0.3_eV_of_the_conduction_band_bottom_percent": {"Te 5s": 24, "Te 5p": 17, "Hg 5d": 1, "the rest": 58}, "shares_of_the_highest_filled_state_percent": {"Te 5p": 90, "Hg 5d": 7, "Zn 3d": 1, "the rest": 2}, "shares_of_the_lowest_empty_state_percent": {"Te 5s": 30, "Te 5p": 3, "the rest": 67}}, "structure": {"cell": {"a": 4.449, "c": 21.911}, "sites": [["Hg", "3a", 0, 0, 0], ["Zn", "3a", 0, 0, 0.4967], ["Te", "3a", 0, 0, 0.1277], ["Te", "3a", 0, 0, 0.6167]], "relaxed_in": "r²SCAN+rVV10", "starting_structure": "a calculated one from the Alexandria database"}, "ground_state": {"method": "r²SCAN+rVV10", "program": "our DFT code", "energy_above_hull_meV_per_atom": 22, "magnetic_order": "none"}, "notes_on_the_results": {"notes": ["At the conduction-band bottom the band is so light that few k-points lie near it, so the shares within 0.3 eV of it may be off by 10 points.", "The rest of the states lies in shells that aren't named, such as most elements' outer s, or in no orbital, as between the atoms. At the conduction-band bottom it is so large that the named shells are a poor description. Most metals' empty p shells aren't projected on, so their neighbours' counts and shares take in part of that weight.", "The remaining notes are on the crystal's structure and ground state.", "Another structure of this formula, one built by analogy in space group I-42d, lies 19 meV per atom below the crystal.", "In r²SCAN+rVV10, a gap as narrow as this crystal's is often half the real one, or less."]}, "run_times": {"this_property": ["Our DFT code, r²SCAN+rVV10 single point with density of states (4 atoms, 8×8×8 k-mesh, 15×15×15 k-mesh for the density of states): 25 s on 16 vCPUs (AMD EPYC)."]}}